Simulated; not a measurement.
{"formula": "SmMnTeO6", "space_group": "Cc", "property": "relaxed structure and formation energy", "method": {"name": "r²SCAN+U (U = 1.7 eV on Mn)", "program": "our DFT code", "known_error": "On oxides and halides with a U in our tests, it missed measured formation enthalpies by 0.03 eV per atom and volumes by 1% on average. Its competing phases and elements may have used any of our builds. Put on one zero, their energies agreed within 0.13 meV per atom in nine of ten, but about one magnetic run in fifty ended in another state."}, "notes": ["A learned potential took the relaxation's first steps, and DFT finished it. No distortion of lower symmetry was looked for, except any that an order of spins or orbitals brings, so the crystal may be unstable against one.", "The values with spin–orbit coupling rest on a further run, with no atom moved and the spins started along c. All the others leave it out. In our tests on six compounds, our DFT code and VASP differed by 0.01 eV per atom on average in the coupling's effect on the formation energy.", "The hull is built from a list of measured and predicted phases of these elements, in the same method. Most of those were relaxed by a learned potential and then loosely by DFT, which in a few left the potential's cell as it was.", "The energies of the metals with a U, and of O₂, F₂ and Cl₂, each have a shift that is fitted to measured formation enthalpies.", "A label such as O1 counts that element's sites, in the structure's order.", "Our list of phases has no other structure of this formula, so none was compared.", "Sm is calculated as trivalent, with its 4f electrons held in the core, so their moment and levels are left out. Its PAW file is pslibrary's, regenerated with an added f projector that was set by agreement with VASP.", "Holding 4f in the core leaves false steps in formation energy from one lanthanide to the next. In our tests against measurement, and relative to La₂O₃, the sesquioxides in plain r²SCAN are bound too weakly by 0.4 eV for each Pr, 0.25 for Nd and 0.1 for Sm, and too strongly by up to 0.1 for Tb to Er and 0.2 for Tm. Gd's and Lu's, with 4f in the valence, are 0.15 and 0.2 too weak on that scale. The steps are smaller in alloys. The energy above the hull mostly cancels these steps. A frozen 4f shell overstates the lanthanides' contraction. In our r²SCAN tests against measured cells, insulators' volumes were typically 2% too large with Pr or Nd and 1 to 2% too small with Dy to Tm, against 0.5% too large with Y, La or Lu. Sm's empty 4f level may really lie below the conduction band, and narrow the gap.", "In our tests on oxides, the gap in r²SCAN with a U missed measured ones by 0.5 eV on average, and was about as often too wide as too narrow.", "Its values with spin–orbit coupling are our DFT code's without it, plus the changes that VASP finds in r²SCAN+U, since our DFT code can't add it with our PAW files that hold 4f electrons in the core.", "r²SCAN+U can choose the wrong magnetic order, or give one to a crystal that really has none."], "caution": "Some of these results are doubtful; see the notes after them.", "structure": {"cell": {"a": 5.105, "b": 9.108, "c": 9.989, "beta": 90.96}, "sites": [["Sm", "4a", 0, 0.0014, 0], ["Mn", "4a", 0.0001, 0.3351, 0.2495], ["Te", "4a", -0.0016, 0.3335, 0.7492], ["O", "4a", 0.1289, 0.4788, 0.6319], ["O", "4a", 0.1727, 0.1804, 0.6477], ["O", "4a", 0.1795, 0.1876, 0.143], ["O", "4a", 0.2944, 0.3263, 0.8656], ["O", "4a", 0.3172, 0.3138, 0.3559], ["O", "4a", 0.358, 0.0038, 0.3503]], "relaxed_in": "r²SCAN+U (U = 1.7 eV on Mn)", "before_relaxation": {"source": "a guess, made by putting other elements into another crystal's structure, and relaxing or resizing it with learned potentials", "space_group": "Cc", "cell": {"a": 5.066, "b": 8.923, "c": 9.946, "beta": 90.63}, "sites": [["Sm", "4a", 0, 0.0011, 0], ["Mn", "4a", 0.0017, 0.3344, 0.2496], ["Te", "4a", 0.0005, 0.3338, 0.7497], ["O", "4a", 0.1327, 0.4796, 0.6321], ["O", "4a", 0.1746, 0.1809, 0.6462], ["O", "4a", 0.1821, 0.1863, 0.1427], ["O", "4a", 0.296, 0.3269, 0.8665], ["O", "4a", 0.3197, 0.3145, 0.3573], ["O", "4a", 0.3586, 0.003, 0.3516]]}}, "values": {"formation_energy_eV_per_atom": -2.259, "energy_above_hull_meV_per_atom": 0, "band_gap_eV": 1.32, "gap_is_direct": false, "least_direct_gap_eV": 1.46, "density_g_per_cm3": 6.13, "volume_Å3_per_atom": 12.9, "magnetic_order_without_4f_moments": "ferromagnetic", "kind_of_order_is_decided_in_this_method": false, "net_moment_without_4f_moments_μB_per_formula_unit": 4.0, "formation_energy_with_spin_orbit_eV_per_atom": -2.249, "band_gap_with_spin_orbit_eV": 1.32, "dimensions_of_bonding": 3, "is_polar": true, "nearest_neighbours_Å": {"Te–O": 1.89, "Mn–O": 1.93, "Sm–O": 2.32}, "neighbours": {"Sm": "6 O at 2.32 to 2.39 Å [SmO₆ octahedron, angles 85 to 96°]", "Mn": "6 O at 1.93 to 2.17 Å [MnO₆ octahedron, uneven bonds, angles 78 to 97°]", "Te": "6 O at 1.89 to 1.96 Å [TeO₆ octahedron, angles 80 to 97°]", "O1, O2, O3, O4 and O6": "1 Te at 1.89 to 1.95 Å, 1 Mn at 1.95 to 2.17 Å and 1 Sm at 2.32 to 2.39 Å", "O5": "1 Mn at 1.93 Å, 1 Te at 1.96 Å (Mn–O–Te 100°) and 1 Sm at 2.39 Å"}, "shortest_distances_of_other_pairs_Å": {"Sm–Mn": 3.84}, "lowest_mixture_of_other_formulas": [{"formula": "Mn2TeO6", "space_group": "P312", "share_of_atoms": 0.5, "formation_energy_eV_per_atom": -1.665, "structure_is_from": "our own calculations"}, {"formula": "Sm2TeO6", "space_group": "P2_12_12_1", "share_of_atoms": 0.5, "formation_energy_eV_per_atom": -2.846, "structure_is_from": "the Materials Project"}], "energy_above_that_mixture_meV_per_atom": -4}, "notes_on_the_results": {"notes": ["Through its 6 O, Sm shares corners with 6 Mn and 6 Te. Through its 6 O, Mn shares edges with 3 Te, and corners with 6 Sm. Through its 6 O, Te shares edges with 3 Mn, and corners with 6 Sm.", "The formation energy is relative to rhombohedral Sm, Mn's fitted energy, trigonal Te and O₂'s fitted energy.", "The relaxed crystal is itself among the listed phases, one built by analogy with a form of LaFeTeO₆.", "The magnetic order is undecided, since the lowest states are too close to rank with confidence.", "Occupations of the d shells' natural orbitals, out of 1 for each spin, with U = 1.7 eV on Mn: Mn, majority 1.00 × 2, 0.99 × 2, 0.45 and minority 0.24, 0.16, 0.07 × 2, 0.05.", "The electrons with a U may settle in several states, and this is the lowest that a search found in this cell.", "The band gap is indirect, from Γ to a point near k = (0.42, 0.42, 0.33). Both edges of the gap belong to the majority spin. The least direct gap within one spin lies at a point near k = (0.35, 0.33, 0.48). Here k is in the reciprocal axes of the conventional cell.", "In VASP's r²SCAN+U, the gap with spin–orbit coupling is 1.43 eV, against 1.43 eV without it. VASP's runs for spin–orbit coupling didn't start from its filling of the orbitals, and with a U they may have ended in others."]}, "run_times": {"relaxation_and_ground_state": ["The learned potential PET-OMat, first guess at the structure, which DFT may not use (18 atoms): 8 s on 4 vCPUs (AMD EPYC).", "Our DFT code, r²SCAN+U single point, 10 runs (18 atoms, spin-polarised): from 22 s (48 k-points) to 52 s (30 k-points, light settings) on 4 vCPUs (Intel Xeon), summing to 6.4 min.", "Our DFT code, r²SCAN+U single point, 11 runs (spin-polarised): from 16 s (36 atoms, 16 k-points, light settings) to 2.1 min (72 atoms, 48 k-points) on 16 vCPUs (Intel Xeon), summing to 6.8 min.", "Our DFT code, r²SCAN+U search for the lowest filling of the orbitals, 2 runs (18 atoms, 12 k-points, spin-polarised, light settings): 24 to 34 s each on 4 vCPUs (Intel Xeon).", "Our DFT code, r²SCAN+U relaxation, 4 runs (spin-polarised): from 31 s (18 atoms, 48 k-points, 8 steps) to 2.9 min (36 atoms, 96 k-points, 2 steps) on 16 vCPUs (Intel Xeon), summing to 4.8 min.", "Our DFT code, r²SCAN+U single point with band energies, 3 runs (18 atoms, 192 k-points, spin-polarised): from 41 s (bands at 31 k-points) to 49 s (bands at 78 k-points) on 16 vCPUs (Intel Xeon), summing to 2.2 min."]}}